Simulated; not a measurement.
{"formula": "Ca3Ni4Ge4", "space_group": "I-43m", "property": "Bader charges", "method": {"name": "r²SCAN, with Bader's analysis of the density", "program": "our DFT code", "known_error": "In our tests on over 100 crystals, our DFT code's and VASP's mean charges of an element differed by 0.01 e in the median, and by about 0.3 e at most, in perchlorates, where our DFT code's match a calculation with all the electrons."}, "notes": ["A Bader charge is not an oxidation state: in a salt it's usually smaller, and in an alloy it also counts how the atoms share the space.", "Our own script averages the atoms' charges, and gives any maximum of the density on a bond between two like atoms of a non-metal or metalloid to those atoms.", "Electrons between the atoms, as in an electride, count as an atom's unless the density has a maximum there."], "structure": {"cell": {"a": 7.291}, "sites": [["Ca", "6b", 0, 0.5, 0.5], ["Ni", "8c", 0.13, 0.13, 0.13], ["Ge", "8c", 0.3103, 0.3103, 0.3103]], "relaxed_in": "r²SCAN", "starting_structure": "a calculated one from the Alexandria database"}, "values": {"mean_charges_e": {"Ca": 1.37, "Ni": -0.41, "Ge": -0.62}, "mean_basin_volumes_Å3": {"Ca": 13.9, "Ni": 14.9, "Ge": 23.1}}, "ground_state": {"method": "r²SCAN", "program": "our DFT code", "energy_above_hull_meV_per_atom": 0, "magnetic_order": "none"}, "run_times": {"this_property": ["Our DFT code, r²SCAN single point with Bader charges (11 atoms, 8×8×8 k-mesh): 37 s on 4 vCPUs (AMD EPYC)."]}}